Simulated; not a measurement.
{"formula": "WS2", "space_group": "R3m", "property": "point defect", "of": {"defect": "W vacancy"}, "method": {"name": "HSE06 supercell at one k-point, with the atoms held where r²SCAN+rVV10 left them after a search in PBEsol, and corrected for its size", "program": "VASP 6.6.1, with our DFT code for the band gap and the permittivities, our DFT code for the step to the valence-band top, our DFT code for the search for higher spins, and pydefect 0.10.1 for the correction", "known_error": "This sort of defect wasn't checked systematically, but donors' levels deeper than 0.1 eV were 0.3 eV from measured ones on average, and anion vacancies' 0.5 eV. Any check of this hybrid's levels against measurement, here or in the notes, used r²SCAN's step from the supercell's highest filled level to the valence-band top. None was repeated with the hybrid's own step, which is used here. That step is calculated in our DFT code, and is taken to be the same in VASP."}, "notes": ["Charges from +2 to −4 were calculated, in a supercell of 48 atoms whose images lie 9.6 Å apart. There, at one mean-value k-point, away from Γ, VASP relaxed 50 defect structures with PBEsol, and then, with r²SCAN+rVV10, the best at each charge that the defect held. A relaxation stops, often at its first step in the second functional, once it is predicted to gain under 4 meV more in the first or 8 meV in the second, and that gain is counted. One that runs out of steps may have up to 50 meV left. The size correction (after Kumagai and Oba) uses a static permittivity of 5.5 to 13.4 by axis.", "At a charge of −2 or above, the vacancy's holes can bond the anions around it in many ways. So further starting structures brought those anions together, or moved one towards the empty site. The most promising new structures, if any, were also relaxed in r²SCAN+rVV10, and count where it finds them clearly lower. A still lower one isn't ruled out.", "The remaining notes are on the crystal's structure and ground state.", "The gap in r²SCAN+rVV10 is typically 20 to 30% too narrow, by our tests.", "With spin–orbit coupling a gap in r²SCAN+rVV10 is usually too narrow, so it needn't be nearer the real one than the gap without."], "caution": "Some of these results are doubtful; see the notes after them.", "values": {"host_band_gap_eV": 1.61, "stable_charges": [0, -1, -2, -3], "further_charges_may_be_stable": true, "transition_levels": [{"charges": "0/-1", "above_valence_band_eV": 0.26, "below_conduction_band_eV": 1.35}, {"charges": "-1/-2", "above_valence_band_eV": 0.78, "below_conduction_band_eV": 0.83}, {"charges": "-2/-3", "above_valence_band_eV": 1.28, "below_conduction_band_eV": 0.32}]}, "structure": {"cell": {"a": 3.172, "c": 18.714}, "sites": [["W", "3a", 0, 0, 0], ["S", "3a", 0, 0, 0.2499], ["S", "3a", 0, 0, 0.4168]], "relaxed_in": "r²SCAN+rVV10", "starting_structure": "a measured one from the Crystallography Open Database"}, "ground_state": {"method": "r²SCAN+rVV10", "program": "our DFT code", "energy_above_hull_meV_per_atom": 0, "magnetic_order": "none"}, "notes_on_the_results": {"notes": ["VASP then ran HSE06 on six of the defect's structures and on the perfect cell, with the atoms held. Those are the states that were stable in r²SCAN or might become so, and the hybrid hasn't tested any other charge. The valence-band top is the perfect cell's highest level, moved by HSE06's own step from its k-point to the true top, and the gap of 1.6 eV is HSE06's by our DFT code. These values leave out spin–orbit coupling, which narrows the ground state's gap by 0.13 eV. The step from the perfect cell's highest filled level to the valence-band top is 0.62 eV, by two HSE06 runs in our DFT code on r²SCAN+rVV10's structures: the perfect supercell at its one k-point, and the crystal's own cell on a k-mesh. Having only one k-point shifts that level, usually downwards through the exact exchange, and counting the step from it cancels that error.", "A hybrid can put a charge's structures and spins in another order than r²SCAN+rVV10 does, and tends to favour bonds between anions. So any other one that r²SCAN+rVV10 had relaxed was to be repeated too, if by r²SCAN+rVV10's differences of energy it would come within 0.2 eV of being stable in HSE06, within 0.5 eV at a charge that HSE06 hadn't yet run, or within 0.8 eV where it has more such bonds than r²SCAN+rVV10's choice. That added four runs, at a charge of 0 and −2, but none of them changes the stable states.", "As the Fermi level rises through the gap, the defect's charge goes from 0 to −1, then −2, then −3. (0/−1) lies 0.26 eV above the valence-band top and 1.35 eV below the conduction-band bottom. (−1/−2) lies 0.78 eV above the valence-band top and 0.83 eV below the conduction-band bottom. (−2/−3) lies 1.28 eV above the valence-band top and 0.32 eV below the conduction-band bottom. No positive state was found to be stable in the gap (though the crossing (+1/0) lies only 0.39 eV inside the valence band).", "Counting from the valence-band top, the study from r²SCAN+rVV10's energies, in the same gap, has (0/−1) at 0.31 eV; (−1/−2) at 0.81 eV; (−2/−3) at 1.33 eV.", "At a charge of −3, with one unpaired electron and 47% of the atoms' spin on two W, its 6 nearest S (at first 2.41 Å away) move about 0.05 Å outwards. At a charge of −2, its 6 nearest S (at first 2.41 Å away) move about 0.05 Å outwards. At a charge of −1, with one unpaired electron and 67% of the atoms' spin on three W, its 6 nearest S (at first 2.41 Å away) move about 0.05 Å outwards. At a charge of 0, its 6 nearest S (at first 2.41 Å away) move about 0.05 Å outwards.", "Where a closed shell's last filled and first empty orbitals lay close in energy and were at least partly localised, our DFT code relaxed it in r²SCAN+rVV10 both without spin and as a triplet. For the charge of 0, where they lay 0.49 eV apart, the triplet lies 0.19 eV higher than the closed shell. For the charge of −2, where they lay 0.35 eV apart, the triplet lies 0.05 eV higher than the closed shell. So the spin at −2 is unsure in r²SCAN+rVV10. Our DFT code then ran HSE06 on both spins, each held at its own structure in r²SCAN+rVV10. In HSE06 the triplet at 0 is 0.19 eV higher than the closed shell. In HSE06 the triplet at −2 is 0.02 eV higher than the closed shell. That is too near for HSE06 to settle the spin. No state with opposed spins and no net moment was sought.", "The closed shell at a charge of −4 didn't come out stable, but may be, since in r²SCAN the size correction and the valence-band top's move to HSE06's come to over two thirds of its level's height."]}, "run_times": {"this_property": ["Our DFT code, r²SCAN single point, 2 runs (3 atoms): 2 s (196 k-points) and 3 s (722 k-points) on 4 vCPUs (AMD EPYC).", "Our DFT code, r²SCAN single point with band energies, 3 runs (3 atoms): from 3 s (196 k-points, bands at 37 k-points) to 4 s (196 k-points, bands at 151 k-points) on 4 vCPUs (AMD EPYC), summing to 10 s.", "Our DFT code, HSE06 single point with band energies (3 atoms, 432 k-points, bands at 2 k-points): 15 s on 16 vCPUs (AMD EPYC).", "Our DFT code, r²SCAN DFPT Γ-point phonons, permittivity and Born charges with their ground state (3 atoms, 338 k-points, further k-points of its own for the field's response): 11 s on 4 vCPUs (AMD EPYC).", "pydefect, finite-size charge corrections, 63 runs: 2 to 3 s each on 4 vCPUs, summing to 2.2 min.", "Our DFT code, r²SCAN+rVV10 relaxation of a supercell's atoms, to compare its spins, 4 runs (47 atoms, 1 k-point): from 18 s (1 step) to 94 s (spin-polarised, 4 steps) on 4 vCPUs (Intel Xeon), summing to 3.7 min.", "Our DFT code, HSE06 single point of a supercell, to compare its spins, 4 runs (47 atoms, 1 k-point): from 75 s to 3.5 min (spin-polarised) on 4 vCPUs (Intel Xeon), summing to 9.5 min.", "Our DFT code, HSE06 single point of the perfect supercell for the step to the valence-band top (48 atoms, 1 k-point): 11 s on 16 vCPUs (Intel Xeon).", "Our DFT code, HSE06 single point with band edges for the step to the valence-band top (3 atoms, 324 k-points): 8 s on 16 vCPUs (Intel Xeon).", "Its runs, timed or not, include those on the perfect crystal, and the semilocal search for the defect's structures."]}}